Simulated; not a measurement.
{"formula": "Ga2Ti7O6", "space_group": "C2/m", "property": "vacancy", "of": {"defect": "Ga vacancy", "charge": 0}, "method": {"name": "r²SCAN supercell, relaxed in a fixed cell", "program": "dft", "known_error": "In 25 pure metals the vacancy's energy was 0.3 eV from the measured one on average and up to 1.1 eV off; no alloy or metallic compound was checked, and of magnetic compounds only two oxides, whose O vacancies were 0.3 and 0.9 eV too high."}, "notes": ["It is in a supercell of 60 atoms that repeats every 9.3 Å.", "In the compound the chemical potential of Ga is at most its element's, and wherever it is lower, the vacancy costs less by as much."], "caution": "Some of these results are doubtful; see the notes after them.", "values": {"formation_energy_with_its_atom_put_in_its_element_eV": 2.77, "the_same_with_no_atom_moved_eV": 2.95, "element_as": "α-Ga (space group Cmce)", "change_of_net_moment_muB": null}, "structure": {"cell": {"a": 17.243, "b": 2.964, "c": 7.213, "beta": 105.86}, "sites": [["Ga", "4i", 0.0619, 0, 0.6874], ["Ti", "2a", 0, 0, 0], ["Ti", "4i", 0.2101, 0, 0.6541], ["Ti", "4i", 0.3385, 0, 0.0394], ["Ti", "4i", 0.4259, 0, 0.6194], ["O", "4i", 0.2343, 0, 0.1475], ["O", "4i", 0.3108, 0, 0.5414], ["O", "4i", 0.4193, 0, 0.8831]], "relaxed_in": "r²SCAN", "starting_structure": "a calculated one from the Open Quantum Materials Database"}, "ground_state": {"method": "r²SCAN", "program": "dft", "energy_above_hull_meV_per_atom": 0, "magnetic_order": "none"}, "notes_on_the_results": {"notes": ["Relaxing moves the nearest atoms: 8 Ti by between 0.04 Å inwards and 0.15 Å outwards; 3 Ga by 0.02 Å inwards on average.", "A learned potential (PET-OMat) gave DFT its first guess, and found no other low minimum by pushing the atoms around this vacancy.", "It came out with a moment of 0.8 μB, which isn't settled, since r²SCAN gives false moments to some non-magnetic metals."]}, "run_times": {"this_property": ["The learned potential PET-OMat, relaxations of a supercell with a vacancy (59 atoms, 1 defect position): 22 s on 16 vCPUs (Intel Xeon).", "r²SCAN relaxation in a fixed cell, 3 runs (3×3×3 k-mesh): from 59 s (59 atoms, 5 steps) to 3.0 min (59 atoms, spin-polarised, 4 steps) on 16 vCPUs (AMD EPYC), summing to 5.0 min.", "r²SCAN single point, 4 runs: from 53 s (15 atoms, 840 k-points) to 2.5 min (59 atoms, 3×3×3 k-mesh, spin-polarised) on 16 vCPUs, summing to 7.5 min.", "r²SCAN single point (15 atoms, 108 k-points): 9 s on 4 vCPUs (AMD EPYC).", "r²SCAN single point (59 atoms, 210 k-points, spin-polarised): 8.8 min on 32 vCPUs (AMD EPYC).", "Together these used 8.1 vCPU-hours.", "Its runs, timed or not, include those on the perfect crystal, but not any shared ones behind its element's energy."]}}